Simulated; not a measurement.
{"formula": "C3H10N2O3", "space_group": "P2_1/c", "property": "spin–orbit splittings at the band edges", "method": {"name": "r²SCAN with spin–orbit coupling", "program": "dft", "known_error": "In our tests on 11 semiconductors with no atom heavier than tellurium, r²SCAN's split-off energies were typically 5% under the measured ones (in Carrier and Wei, arXiv:cond-mat/0403409), while its gaps are usually too narrow, and its spin splittings have had only one test against measurement (Sakano et al., arXiv:1205.3005)."}, "notes": ["The bands, and so the gap, were made self-consistent with spin–orbit coupling, with no atom moved.", "The crystal has an inversion, which with time reversal keeps every level twofold, so no band's spins are split.", "Coordinates of k are in the reciprocal axes of the conventional cell.", "The remaining notes are on the crystal's structure and ground state.", "In a crystal of molecules, the gap in r²SCAN+rVV10 was typically 35 to 45% narrower than by G₀W₀ in our tests."], "values": {"r²SCAN_gap_without_the_coupling_eV": 5.69, "r²SCAN_gap_with_the_coupling_eV": 5.69, "valence_top_at": "zone-boundary point k = (0.5, 0.5, −0.5)", "conduction_bottom_at": "Γ", "valence_spin_splitting_meV": 0, "valence_spin_splitting_coefficient_α_eV_Å": 0, "conduction_spin_splitting_meV": 0, "conduction_spin_splitting_coefficient_α_eV_Å": 0}, "structure": {"cell": {"a": 7.749, "b": 8.666, "c": 8.059, "beta": 98.96}, "sites": [["C", "4e", 0.1197, 0.009, 0.2475], ["C", "4e", 0.1521, 0.8372, 0.2278], ["C", "4e", 0.3187, 0.0993, 0.4975], ["H", "4e", 0.0116, 0.0205, 0.3185], ["H", "4e", 0.0442, 0.7122, 0.6407], ["H", "4e", 0.0806, 0.0595, 0.1235], ["H", "4e", 0.1593, 0.7231, 0.8473], ["H", "4e", 0.2881, 0.0256, 0.794], ["H", "4e", 0.3206, 0.1762, 0.2576], ["H", "4e", 0.3191, 0.6944, 0.1211], ["H", "4e", 0.3285, 0.6179, 0.5628], ["H", "4e", 0.354, 0.1205, 0.9614], ["H", "4e", 0.4232, 0.6779, 0.7586], ["O", "4e", 0.2535, 0.5003, 0.0846], ["O", "4e", 0.2932, 0.0263, 0.9173], ["O", "4e", 0.4258, 0.2045, 0.5586], ["N", "4e", 0.2705, 0.0954, 0.3274], ["N", "4e", 0.3176, 0.6925, 0.6625]], "relaxed_in": "r²SCAN+rVV10", "starting_structure": "a measured one from the Crystallography Open Database"}, "ground_state": {"method": "r²SCAN+rVV10", "program": "dft", "energy_above_hull_meV_per_atom": 64, "magnetic_order": "none"}, "notes_on_the_results": {"notes": ["Without the coupling, neither edge is a threefold level that lies clear of the other bands, so no split-off energy is given.", "The remaining notes are on the crystal's structure and ground state.", "Its volume ends 6% smaller than in the measured structure from which it began. The calculation leaves out thermal and zero-point expansion."]}, "run_times": {"this_property": ["r²SCAN single point, 2 runs (72 atoms): 6 s (3×3×3 k-mesh) and 11 s (90 k-points) on 16 vCPUs (AMD EPYC).", "r²SCAN single point with band energies, 2 runs (72 atoms, 3×3×3 k-mesh): 6 s (bands at 10 k-points) and 12 s (bands at 54 k-points) on 16 vCPUs (AMD EPYC).", "r²SCAN+SOC single point with band energies (72 atoms, 3×3×3 k-mesh, with a search for the band edges over many further k-points): 15 s on 16 vCPUs (AMD EPYC).", "Together these used 13 vCPU-minutes."]}}